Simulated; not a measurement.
{"formula": "MnFeCuGe2", "space_group": "Pmma", "property": "surface energy and work function", "of": {"face": "(0 0 1)", "termination": "half a plane of Cu, with Fe at 1.13 Å beneath it as cut"}, "method": {"name": "r²SCAN on a slab", "program": "dft", "known_error": "In our r²SCAN tests on four faces of Fe and Ni, work functions were 0.25 to 1.0 eV too low, and Fe's mean surface energy matched measurement; other magnets' are untested."}, "notes": ["The slab was started in the crystal's magnetic order, and no other was tried at the face.", "The surface stress is rough: in our test on one face of a metal, it went from 0.8 to 1.9 N/m with the mesh and the thickness.", "The moments are sizes, for each element's outermost atoms, however deep those lie. Each is within a sphere whose radius is about 0.4 of its atom's shortest bond, so a change in that bond at the face changes the value by that alone.", "The cut leaves half of one plane on each side, and a face that ends in a whole plane can have very different values.", "The cut breaks 29.3 Cu–Ge (2.69 to 2.81 Å), 19.5 Fe–Cu (2.64 Å) and 9.8 Fe–Ge (2.38 Å) bonds per nm², for the two new faces together.", "The slab is bare and stoichiometric. A learned potential (PET-OMat) chose its cut and starting positions, from which r²SCAN relaxed it. A reconstruction may have been missed, and no other thickness was tried.", "The remaining notes are on the crystal's structure and ground state.", "r²SCAN puts the magnetic metals Cr, Fe and Co too low in energy beside many of their compounds, so one that has been made can seem unstable, most of all where that element is among its competing phases.", "r²SCAN can give a metal moments that are too large, or that the real one lacks, and can choose the wrong order."], "structure": {"cell": {"a": 5.078, "b": 4.032, "c": 6.786}, "sites": [["Mn", "2a", 0, 0, 0], ["Fe", "2e", 0.25, 0, 0.3333], ["Cu", "2d", 0, 0.5, 0.5], ["Ge", "2e", 0.25, 0, 0.6843], ["Ge", "2f", 0.25, 0.5, 0.1303]], "relaxed_in": "r²SCAN", "starting_structure": "a calculated one, made by putting other elements into a structure from the Materials Project or the Crystallography Open Database and relaxing it with the learned potential PET-OMat", "slab": {"atoms": 40, "thickness_A": 13.6, "surface_cell": {"a": 5.08, "b": 8.06, "gamma": 90.0}}}, "values": {"surface_energy_J_per_m2": 1.41, "work_function_eV": 4.64, "tensile_surface_stress_averaged_over_directions_N_per_m": -0.3, "outer_atoms_move_out_from_slab_middle_A": {"Cu": -0.64}, "moment_within_spheres_of_topmost_atoms_μB": {"Fe": 2.71, "Mn": 2.75}, "their_moment_within_spheres_in_the_crystal_μB": {"Fe": 2.32, "Mn": 2.78}}, "ground_state": {"method": "r²SCAN", "program": "dft", "energy_above_hull_meV_per_atom": 72, "magnetic_order": "ferromagnetic"}, "notes_on_the_results": {"notes": ["Another cut of this face gives 1.36 J/m², as the mean of its two sides."]}, "run_times": {"this_property": ["The learned potential PET-OMat, first guess at the structure, which DFT may not use (10 atoms): 8 s on 4 vCPUs (AMD EPYC).", "The learned potential PET-OMat, screening and relaxations of candidate slabs, 3 runs (at most 96 atoms): from 43 s (1 face) to 2.5 min (14 faces) on 16 vCPUs, summing to 4.0 min.", "r²SCAN relaxation in a fixed cell, 5 runs (spin-polarised, cell with vacuum): from 79 s (20 atoms, 72 k-points, 5 steps) to 19 min (60 atoms, 27 k-points, 7 steps) on 16 vCPUs (Intel Xeon), summing to 31 min.", "r²SCAN single point, 10 runs (spin-polarised): from 51 s (20 atoms, 728 k-points) to 5.8 min (60 atoms, 56 k-points, cell with vacuum) on 16 vCPUs (Intel Xeon), summing to 24 min.", "Together these used 16 vCPU-hours.", "These runs were for 5 cuts of its faces together."]}}